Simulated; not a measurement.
{"subject": "Diffusion of one Ru adatom on α-cristobalite SiO₂(101) with 4.9 single silanols per nm²", "series": ["Adatoms on α-cristobalite SiO₂(101) with 4.9 single silanols per nm², in which the adatom changes"], "substrate": "The cell has H₁₆O₆₄Si₃₂ and one adatom, in 12.86 × 12.86 Å at 99°, and is 23.8 Å high. The slab was cut from the bulk crystal, with two sheets of tetrahedra. Its lowest layers are held at the bulk's places, and their cut bonds are capped with H. Its top was annealed with the learned potential PET-MAD-S 1.6, and r²SCAN+rVV10 then chose among several forms. Its lattice constants are r²SCAN+rVV10's. The clean slab was relaxed in each semilocal method, also from one random shake, which found nothing lower by over 0.02 eV.", "method": {"r²SCAN+rVV10": "Plane-wave PAW in the DFT code, with a cutoff of 570 eV (the middle of a smooth one), 2 × 2 k-points centred on Γ, Gaussian smearing of 0.01 eV extrapolated to zero, and a dipole correction. Spin is collinear, with a free moment. Each site and saddle is converged to 0.03 eV/Å on DFT's own forces, and each saddle's DFT curvature along its path is negative or nearly zero, unless a doubt says otherwise. Forces had an SCF tolerance of 1e-6 eV an atom, which is looser than the default. Each energy had the default, and the program's search for lower electronic states.", "rev-vdW-DF2": "Converged in the same way in the same cell, with a cutoff of 510 eV. Its points began at r²SCAN+rVV10's, and it had no search of its own for other sites or paths.", "PBEsol": "Converged in the same way in the same cell, with a cutoff of 510 eV. Its points began at r²SCAN+rVV10's, and it had no search of its own for other sites or paths.", "HSE06+D3(BJ)": "Single points on r²SCAN+rVV10's structures, at 510 eV, with the search for lower electronic states. D3 has its published weights, under which its coefficients can jump along a path, so the barriers are HSE06's without it. Only each route's highest saddle was repeated.", "search": "The learned potential PET-MAD-S v1.6.0, corrected to this case's 429 r²SCAN+rVV10 points, proposed the structures. From 28 unlike places it found 64 sites and traced 72 paths between sites. Exchange with the surface's atoms isn't covered. Every energy here is DFT's, but which sites a saddle joins, and the stability of each point in other directions, rest on that corrected potential. Two uncorrected potentials also relaxed starts on and between the surface's caps. DFT tried 4 proposals of theirs, which gave no site under the lowest until then. Routes that stop at a minimum beneath the surface weren't sought.", "left_out": "The energies have no zero-point or thermal part, and no spin–orbit coupling. The cell is neutral, and the surface has no defects but those named."}, "known_errors": ["Against 87 measured barriers on flat faces, mostly of metals, r²SCAN+rVV10's median error is 26% (0.08 eV), more often too high than too low, which misses our mark of 20%. Between cases that share an adatom or a substrate and differ by over 0.1 eV, it has the right order in 169 of 186 pairs, with a mean error of 47% of the mean difference. The measurements have errors too, and those of different laboratories sometimes differ severalfold. Only 9 of them aren't on metals (Ge(001), Si(001), TiO2(110), graphene), and there the median error is 31% (0.09 eV), or 26% in PBEsol.", "Against 26 measured adsorption energies of metal atoms, nearly all on metals, r²SCAN+rVV10's median error is 26% (0.53 eV; always guessing the measured median gives 15%), and it binds too strongly in 21. That misses our mark of 10%.", "A harder search from other starts, begun on another potential, was made for 19 random cases of this sort (4 slower ones, on the less symmetric faces above all, had not ended, and may do worse). It changed 1 of 18 barriers by over 0.03 eV (+0.12 eV), and 3 more had a value in only one of the searches. Rearranged structures are only met by chance, and it met one over 0.1 eV below the usual search's lowest in 4 of those cases. In one its lowest site was 0.1 eV (3%) lower.", "Thicker or wider slabs of this sort weren't tried with an adatom."], "meanings": "An adsorption energy is from the clean slab and the free atom, and is negative where the atom binds. A barrier for hopping is the highest saddle on the lowest route that was found from the adatom's lowest site to a copy of it, less that site's energy. A structure counts as rearranged, and not as a site, if an atom of the slab has left its place, or if the adatom lies over 2 Å below where it would touch the slab from above (by covalent radii). The capping O isn't counted in that height, so a site may lie between the caps or under them. At a site no such O has come off the slab. Hydrogen isn't counted in that height, and at a site the hydrogens may have turned, and one may have left its atom, by up to 4.2 Å.", "doubts": ["Some of these results are doubtful; see the notes after them."], "energies_eV": {"adsorption energy": {"r²SCAN+rVV10": -2.166, "rev-vdW-DF2": -2.232, "PBEsol": -2.528, "HSE06+D3(BJ)": -1.885}, "adsorption energy in the rearranged structure": {"r²SCAN+rVV10": -2.985}}, "not_found": ["r²SCAN+rVV10 has no barrier for hopping in the easiest direction, as its search ended with no route whose site and highest saddle it had both matched to converged ones."], "agreement_between_methods": ["The adsorption energy spans 0.643 eV among these 4 methods, or 29% of their mean size.", "They agree on the sign of each energy that more than one of them gives."], "sites_and_saddles_in_r²SCAN+rVV10": {"lowest site": {"nearest_neighbours_A": "1 H at 1.58, 1 O at 1.94, 1 O at 2.12", "height_over_the_clean_slab's_outermost_atom_A": -0.07, "most_displaced_atom_of_the_slab_but_any_H_that_keeps_its_bond": "H, by 2.91 Å, with its neighbours 1 Ru at 1.58 Å", "adatom's_Bader_charge_e": 0.79, "adatom's_Hirshfeld_moment_muB": 1.79, "cell's_moment_muB": 2.0, "highest_filled_and_lowest_empty_level_at_the_sampled_k_points_from_the_vacuum_eV": {"r²SCAN+rVV10": [-4.73, -3.48], "HSE06+D3(BJ)": [-5.6, -2.83]}, "atoms_around_the_adatom_A": "Ru 0.00 0.00 0.00; H -1.35 -0.08 0.83; O 0.14 -1.90 -0.35; O -0.17 2.12 0.04; H -0.87 2.48 0.59; O 2.23 0.15 -1.76; O 0.16 1.44 -2.53; Si -0.18 -2.37 -1.84; Si -0.04 2.69 -1.52; H -3.00 0.87 0.15; Si 1.10 0.16 -2.94; O 0.26 -1.21 -2.94; H 2.79 -1.87 0.20; O -3.07 -0.55 -2.03; O 3.55 -1.30 0.02; O -3.60 1.43 -0.37; O -1.72 -2.76 -2.16; Si 3.64 -0.62 -1.44; O 1.20 3.69 -1.45; O -1.43 3.43 -1.85"}, "rearranged structure": {"energy_over_the_lowest_site_eV": -0.818, "nearest_neighbours_A": "2 H at 1.56, 1 O at 1.93, 1 O at 1.95", "height_over_the_clean_slab's_outermost_atom_A": -0.1, "most_displaced_atom_of_the_slab_but_any_H_that_keeps_its_bond": "H, by 3.36 Å, with its neighbours 1 Ru at 1.56 Å", "adatom's_Bader_charge_e": 1.24, "adatom's_Hirshfeld_moment_muB": 1.55, "cell's_moment_muB": 2.0, "highest_filled_and_lowest_empty_level_at_the_sampled_k_points_from_the_vacuum_eV": {"r²SCAN+rVV10": [-6.14, -4.28]}, "atoms_around_the_adatom_A": "Ru 0.00 0.00 0.00; H -0.96 -1.17 0.38; H 0.31 0.16 1.52; O 1.41 -1.24 -0.43; O -1.47 1.25 -0.27; O 1.58 1.92 -0.10; O -1.14 -0.33 -2.22; Si -1.99 1.01 -1.79; H 2.35 1.62 0.38; Si 1.57 -2.04 -1.83; Si -1.34 -1.94 -2.46; O 0.13 -2.59 -2.35; Si 1.83 2.72 -1.51; O 2.03 1.62 -2.68; O -2.36 -2.63 -1.42; O 2.21 -1.02 -2.94; O -1.57 2.21 -2.80; O 0.48 3.56 -1.80; O -3.55 0.68 -2.01"}}, "clean_surface": {"band_edges_on_a_Γ_centred_2x2_mesh_from_the_vacuum_eV": {"r²SCAN+rVV10": [-8.31, -1.59], "HSE06+D3(BJ)": [-9.17, -1.4]}, "the_same_at_the_k_points_of_the_adatom's_runs,_which_can_miss_the_edges": {"r²SCAN+rVV10": [-8.31, -1.59], "HSE06+D3(BJ)": [-9.17, -1.4]}}, "free_atom": {"moment_muB": {"r²SCAN+rVV10": 4.0, "rev-vdW-DF2": 4.0, "PBEsol": 4.0, "HSE06+D3(BJ)": 4.0}}, "notes_on_the_results": {"doubts": ["The search in r²SCAN+rVV10 stopped at its limit of paths or time, with rival routes untraced, so a barrier may be too high.", "The search met a structure in which the atom has gone beneath the surface, or displaced or reacted with its atoms, and which is 0.82 eV lower in r²SCAN+rVV10. So any barriers are those of a metastable adatom, and the barrier to that structure, which wasn't calculated, may be lower.", "At the lowest site one O–H bond has gone from 0.97 to 2.63 Å, with that H 1.58 Å from the adatom. So the adsorption energy includes a partial or whole reaction with the surface, and a hop may break and remake such bonds."]}, "run_times": ["r²SCAN+rVV10 relaxation of a clean slab (112 atoms): 386 s on 16 vCPUs (Intel Xeon).", "search for sites and paths on the learned potential PET-MAD-S v1.6.0 (113 atoms): 6,268 s on 16 vCPUs (AMD EPYC).", "r²SCAN+rVV10 single points that steer the search in the DFT code, 76 runs (113 atoms): 168 to 1,222 s each on 16 vCPUs (AMD EPYC, AMD EPYC 9755, Intel Xeon, Intel Xeon 6975P-C, Intel Xeon Platinum 8488C).", "search for sites and paths on the learned potential PET-MAD-S v1.6.0, corrected to the DFT points so far, 12 runs (113 atoms): 7,610 to 15,697 s each on 16 vCPUs (AMD EPYC, Intel Xeon).", "r²SCAN+rVV10 points that settle a minimum, and its search for lower states, in the DFT code, 10 runs (113 atoms): 389 to 5,014 s each on 16 vCPUs (AMD EPYC, AMD EPYC 9755, Intel Xeon, Intel Xeon 6975P-C).", "r²SCAN+rVV10 points that settle a saddle, and its search for lower states, in the DFT code, 10 runs (113 atoms): 467 to 3,172 s each on 16 vCPUs (AMD EPYC, AMD EPYC 9755, Intel Xeon, Intel Xeon 6975P-C, Intel Xeon Platinum 8259CL).", "search for sites between the caps, on the learned potential PET-MAD-S v1.6.0 (113 atoms): 222 s on 16 vCPUs (Intel Xeon).", "search for sites between the caps, on the learned potential PET-OMat-S v1.0.0 (113 atoms): 223 s on 16 vCPUs (AMD EPYC).", "r²SCAN+rVV10 points that settle a minimum, and its search for lower states, in the DFT code, 6 runs (113 atoms): 74 to 186 s each on one H100.", "r²SCAN+rVV10 single points that steer the search in the DFT code, 27 runs (113 atoms): 14 to 36 s each on one H100.", "r²SCAN+rVV10 points that settle a saddle, and its search for lower states, in the DFT code, 7 runs (113 atoms): 43 to 154 s each on one H100.", "r²SCAN+rVV10 single point of a clean slab, with the search for lower states, in the DFT code (112 atoms): 105 s on 16 vCPUs (AMD EPYC).", "r²SCAN+rVV10 states of a free atom in the DFT code (1 atoms): 60 s on 8 vCPUs (AMD EPYC).", "r²SCAN+rVV10 single point of a clean slab, for its band edges, in the DFT code (112 atoms): 8 s on one H200.", "rev-vdW-DF2 relaxation of a clean slab, 2 runs (112 atoms): 16 to 21 s each on one H100.", "rev-vdW-DF2 points that settle a minimum, and its search for lower states, in the DFT code, 2 runs (113 atoms): 65 to 68 s each on one H100.", "PBEsol relaxation of a clean slab, 2 runs (112 atoms): 14 to 26 s each on one H100.", "PBEsol points that settle a minimum, and its search for lower states, in the DFT code, 2 runs (113 atoms): 52 to 76 s each on one H100.", "rev-vdW-DF2 single point of a clean slab, with the search for lower states, in the DFT code (112 atoms): 19 s on one H100.", "rev-vdW-DF2 states of a free atom in the DFT code (1 atoms): 30 s on 8 vCPUs (AMD EPYC).", "PBEsol single point of a clean slab, with the search for lower states, in the DFT code (112 atoms): 16 s on one H100.", "PBEsol states of a free atom in the DFT code (1 atoms): 14 s on 8 vCPUs (AMD EPYC).", "HSE06+D3(BJ) single point of a clean slab, with the search for lower states, in the DFT code (112 atoms): 36 s on one H100.", "HSE06+D3(BJ) states of a free atom in the DFT code (1 atoms): 48 s on 8 vCPUs (AMD EPYC).", "HSE06+D3(BJ) single point of a clean slab, for its band edges, in the DFT code (112 atoms): 13 s on one H100.", "HSE06+D3(BJ) single points, with the search for lower states, in the DFT code (113 atoms): 68 s on one H100."]}